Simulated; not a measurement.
{"material": "amorphous SiO₂/largely crystalline HfO₂ with an oxide layer of 50% Sc and 50% Tc", "family": "dipole layers between amorphous silica and largely crystalline hafnia", "design": {"dopant": "Sc", "codopant": "Tc", "share": 50}, "added_cations_1e14_per_cm2": {"Sc": 3.63, "Tc": 3.63}, "method": "Learned potentials made this structure. NEP89 quenched the two films, and PET-MAD relaxed them, and then, with every mass set to 25 u, melted the middle of the stack at 5000 K, held it at 3200 K for 4.5 ps, cooled it to 1400 K in 9 ps and then to 100 K, and relaxed it. r²SCAN at 500 eV (PAW, Γ point, dipole correction) then relaxed it for up to 12 steps, towards 0.12 eV/Å. Atoms tagged 0 stayed where the potentials put them, and those tagged 2 moved as one body. The undoped stacks' and crystalline oxides' values were calculated beforehand in the DFT code, with the same PAW files. A threshold shift is the vacuum step of a blank, which is the same stack with a layer of HfO₂, less this stack's. In trials with Tc alone, no chain of bonds joined the silica to the hafnia in 8 of 11 cells. The shift of such a cell is that of two separate faces with the oxide between them, and not of a bonded gate stack.", "check_against_measurements": "This method missed its check: for six elements, differences between mean shifts were 0.32 V off, where 0.25 was allowed and predicting no change gives 0.44. That supports a large change's direction, and not its size. The other quantities are unchecked. Measured with Sc alone, in other stacks: −0.05 V for a whole film of its oxide, with fixed charge taken out (Adachi et al., ECS Transactions 11(4), 157, 2007). No measured shift was compared for Tc.", "limits": "There is no silicon channel, gate metal or fixed charge, and the layer was put at the interface by hand. The potentials have no explicit long-range electrostatics. PET-MAD's energies favour large dipoles more than r²SCAN's do, so it probably exaggerates differences between layers. The slab's free faces can set its gap. The melt's height is fixed by an assumed volume for each oxide, which the added thickness mostly repeats.", "note": "This is one small glass. Its step scatters from glass to glass by 0.6 to 1.2 V, depending on the layer, so only the mean of many is a prediction. A state's shares are as the DFT code divides it among the atoms, and another division would give other shares.", "zero_of_the_shifts": "The blank only adds HfO₂ to HfO₂, which should shift nothing, yet its vacuum step lies 0.26 ± 0.05 V from that of the stack with no layer, for an unknown cause. So the zero of these shifts is unsure by about that much, and those from the blank were mostly more negative than the measured ones. This layer's mean shift is negative from the blank and positive from the stack with no layer, so the calculation doesn't show which way it moves a threshold.", "threshold_shift_of_all_cells_V": {"mean": -0.241, "standard_error": 0.084, "cells": 105, "mean_from_the_stack_with_no_layer": 0.039}, "r2SCAN": {"vacuum_step_hafnia_less_silica_eV": -2.172, "slab_gap_eV": 1.345, "highest_filled_state_shares": {"Si": 0.0, "O": 0.94, "Hf": 0.05, "Sc": 0.0, "Tc": 0.0}, "lowest_empty_state_shares": {"Si": 0.0, "O": 0.46, "Hf": 0.01, "Sc": 0.01, "Tc": 0.51}, "threshold_shift_V": -0.133, "largest_force_left_eV_per_angstrom": 0.299, "dopants": {"Sc": {"effective_coordination_number": 4.33, "oxygen_bond_angstrom": 2.042, "share_of_its_oxygens_on_Si": 0.37, "share_of_its_oxygens_on_Hf": 0.42}, "Tc": {"effective_coordination_number": 4.2, "oxygen_bond_angstrom": 1.75, "share_of_its_oxygens_on_Si": 0.22, "share_of_its_oxygens_on_Hf": 0.33}}, "Si_O_Si_bridges": 40, "oxygens_on_one_Si": 16, "O_O_bonds": 0}, "structure_from_the_learned_potentials": {"cell_angstrom": [10.5, 10.5, 30.0], "elements": "Si O Si Si Si O O Si O O Si O O O O O Si O Si O O O O Si O Si Si O O O O Si O O O Si Si Si O O O Si Si Si Si O Si O O O O O O Si O O Si O O O O O O O O O Si O O Si O O Hf Hf O O O O Hf O Hf O O O O O O O Hf O O O O Hf Hf O O O Hf Hf O O Hf Hf O O O Hf O O O O O O O Hf Hf O Hf O O O O O O O O Hf O Hf O Hf Hf O O Hf O Hf O Hf O Hf Hf O Sc O O O O O Tc O Sc O Tc O O O O O O Tc Sc O O O Sc O Tc O O O", "tags": "0001010000011000011101010110001101000011101101101010110000110100111010112122212111221112112122221221222122112211222122111122111212112112212211111111111111111111111111111111", "positions_angstrom": [[4.517, 4.554, 5.996], [3.075, 4.313, 6.69], [4.161, 9.939, 6.014], [7.521, 7.649, 12.302], [8.043, 7.101, 6.079], [4.395, 0.701, 9.97], [4.951, 3.144, 5.34], [3.866, 0.668, 8.494], [1.1, 3.578, 8.356], [8.564, 9.489, 8.445], [5.426, 1.963, 6.357], [7.725, 0.08, 10.683], [0.851, 1.612, 11.159], [9.339, 2.092, 8.085], [1.422, 2.11, 6.249], [8.844, 5.83, 5.483], [1.598, 0.598, 6.83], [8.929, 6.99, 19.531], [4.577, 1.448, 11.395], [8.342, 8.042, 10.914], [9.036, 8.365, 6.141], [4.089, 5.318, 11.286], [6.899, 2.22, 6.923], [8.977, 7.368, 14.954], [2.257, 0.732, 8.308], [5.03, 6.594, 10.983], [8.692, 9.456, 10.103], [7.51, 6.721, 7.577], [4.508, 1.939, 7.711], [8.569, 0.456, 6.188], [2.834, 9.049, 13.682], [2.616, 10.277, 14.764], [5.689, 4.797, 7.103], [2.906, 4.218, 13.414], [2.621, 10.382, 5.794], [6.006, 6.187, 7.876], [9.541, 4.578, 6.198], [8.461, 1.982, 6.704], [4.142, 7.962, 11.408], [5.57, 6.352, 9.444], [10.24, 9.801, 10.48], [9.264, 9.726, 6.978], [3.104, 4.172, 11.807], [3.436, 9.242, 12.155], [1.624, 3.633, 6.804], [3.517, 2.634, 11.468], [0.696, 0.043, 11.539], [5.227, 0.574, 5.542], [6.877, 8.932, 12.993], [0.638, 4.596, 5.939], [1.657, 4.249, 11.07], [5.017, 7.252, 7.155], [9.456, 8.919, 14.832], [2.126, 2.624, 17.623], [9.304, 4.631, 7.832], [4.519, 5.859, 5.006], [5.155, 7.275, 5.528], [0.322, 10.137, 7.022], [8.436, 6.919, 13.502], [4.496, 0.018, 12.304], [6.736, 7.377, 5.144], [0.092, 5.217, 17.625], [4.384, 8.617, 5.107], [4.37, 9.854, 7.653], [8.083, 7.111, 16.291], [9.802, 3.536, 10.309], [0.463, 3.184, 11.406], [8.979, 3.137, 5.682], [2.135, 9.796, 11.356], [10.008, 3.449, 8.717], [5.994, 1.977, 11.838], [6.363, 6.583, 11.894], [3.83, 2.894, 23.474], [4.163, 1.555, 19.676], [9.073, 1.483, 22.989], [3.832, 1.522, 24.949], [2.083, 4.012, 23.172], [3.933, 8.124, 21.218], [0.331, 2.898, 23.47], [7.238, 2.878, 21.385], [5.785, 4.456, 20.882], [5.01, 4.274, 16.732], [5.579, 1.484, 22.988], [3.828, 6.782, 24.92], [0.655, 1.922, 17.901], [1.806, 9.34, 19.64], [6.483, 5.152, 18.871], [2.085, 9.269, 23.16], [5.62, 9.368, 20.747], [9.293, 3.997, 19.82], [7.331, 4.342, 24.993], [2.013, 3.352, 16.19], [3.827, 4.34, 24.995], [0.334, 8.152, 23.441], [5.579, 5.49, 24.558], [9.079, 4.009, 23.178], [7.095, 8.72, 19.073], [3.836, 9.578, 24.979], [9.083, 0.228, 24.566], [7.511, 0.138, 18.246], [5.578, 4.01, 23.182], [0.333, 4.342, 24.987], [7.333, 8.149, 23.445], [7.281, 6.976, 18.123], [0.33, 6.782, 24.912], [5.576, 6.737, 22.966], [3.951, 3.083, 21.322], [2.119, 7.285, 20.569], [5.588, 9.267, 23.163], [2.083, 6.742, 22.962], [7.744, 0.219, 20.482], [2.14, 1.717, 20.153], [7.328, 1.524, 24.95], [0.335, 9.58, 24.979], [0.332, 1.523, 24.94], [8.94, 1.965, 20.779], [3.835, 8.15, 23.442], [7.328, 6.782, 24.921], [9.278, 5.679, 20.948], [3.986, 0.16, 21.132], [10.463, 1.732, 15.058], [7.347, 5.492, 21.336], [9.075, 6.738, 22.963], [7.337, 9.579, 24.984], [5.54, 0.169, 19.143], [8.492, 1.883, 18.742], [10.296, 0.246, 20.981], [2.082, 5.49, 24.551], [2.213, 6.718, 18.7], [7.328, 2.896, 23.476], [5.294, 7.16, 17.789], [9.034, 9.066, 20.45], [9.08, 5.49, 24.553], [6.379, 9.52, 16.744], [0.974, 5.517, 20.846], [5.586, 0.228, 24.567], [2.086, 1.486, 22.987], [2.059, 3.801, 20.729], [9.083, 9.267, 23.161], [2.086, 0.228, 24.564], [5.523, 3.065, 19.265], [1.794, 0.112, 21.194], [1.684, 2.959, 14.282], [3.941, 5.466, 20.333], [9.619, 3.328, 18.009], [0.495, 8.063, 17.348], [2.493, 6.159, 16.28], [7.292, 8.38, 21.439], [0.082, 10.466, 13.092], [10.408, 6.509, 15.262], [0.915, 6.5, 16.796], [8.226, 0.896, 13.827], [0.925, 10.1, 17.91], [0.178, 3.33, 12.988], [9.555, 0.298, 14.726], [7.882, 4.088, 17.013], [2.495, 1.209, 14.023], [0.332, 2.905, 21.436], [4.683, 7.676, 15.305], [9.459, 9.77, 18.573], [8.741, 0.341, 16.304], [6.289, 3.576, 17.597], [3.883, 5.749, 18.339], [3.283, 1.509, 17.827], [1.447, 10.116, 15.889], [6.412, 1.883, 17.191], [6.842, 0.283, 12.358], [2.472, 3.854, 18.703], [4.75, 8.879, 16.464], [4.133, 10.3, 15.48], [0.282, 8.064, 21.325], [3.426, 8.908, 17.534]]}, "structure_after_r2SCAN": {"cell_angstrom": [10.5, 10.5, 30.0], "elements": "Si O Si Si Si O O Si O O Si O O O O O Si O Si O O O O Si O Si Si O O O O Si O O O Si Si Si O O O Si Si Si Si O Si O O O O O O Si O O Si O O O O O O O O O Si O O Si O O Hf Hf O O O O Hf O Hf O O O O O O O Hf O O O O Hf Hf O O O Hf Hf O O Hf Hf O O O Hf O O O O O O O Hf Hf O Hf O O O O O O O O Hf O Hf O Hf Hf O O Hf O Hf O Hf O Hf Hf O Sc O O O O O Tc O Sc O Tc O O O O O O Tc Sc O O O Sc O Tc O O O", "tags": "0001010000011000011101010110001101000011101101101010110000110100111010112122212111221112112122221221222122112211222122111122111212112112212211111111111111111111111111111111", "positions_angstrom": [[4.517, 4.554, 5.996], [3.075, 4.313, 6.69], [4.161, 9.939, 6.014], [7.817, 7.466, 12.192], [8.043, 7.101, 6.079], [4.297, 0.851, 10.0], [4.951, 3.144, 5.34], [3.866, 0.668, 8.494], [1.1, 3.578, 8.356], [8.564, 9.489, 8.445], [5.426, 1.963, 6.357], [8.117, -0.005, 10.815], [1.099, 1.362, 10.794], [9.339, 2.092, 8.085], [1.422, 2.11, 6.249], [8.844, 5.83, 5.483], [1.598, 0.598, 6.83], [9.7, 6.43, 19.16], [4.67, 1.235, 11.512], [8.484, 7.893, 10.75], [9.036, 8.365, 6.141], [4.446, 4.968, 11.336], [6.899, 2.22, 6.923], [9.612, 7.085, 14.6], [2.257, 0.732, 8.308], [5.27, 6.326, 10.994], [8.886, 9.328, 10.038], [7.51, 6.721, 7.577], [4.508, 1.939, 7.711], [8.569, 0.456, 6.188], [3.158, 8.612, 13.518], [3.263, 9.779, 14.67], [5.689, 4.797, 7.103], [2.937, 4.268, 13.451], [2.621, 10.382, 5.794], [6.006, 6.187, 7.876], [9.541, 4.578, 6.198], [8.461, 1.982, 6.704], [4.322, 7.637, 11.284], [5.685, 6.197, 9.444], [10.499, 9.49, 10.24], [9.264, 9.726, 6.978], [3.286, 4.027, 11.899], [3.663, 8.926, 12.001], [1.624, 3.633, 6.804], [3.58, 2.353, 12.064], [0.96, -0.191, 11.225], [5.227, 0.574, 5.542], [7.273, 8.746, 12.982], [0.638, 4.596, 5.939], [1.979, 3.968, 10.939], [5.017, 7.252, 7.155], [10.113, 8.63, 14.551], [2.829, 2.052, 17.282], [9.304, 4.631, 7.832], [4.519, 5.859, 5.006], [5.155, 7.275, 5.528], [0.322, 10.137, 7.022], [8.898, 6.709, 13.211], [4.768, -0.339, 12.121], [6.736, 7.377, 5.144], [0.732, 4.691, 17.05], [4.384, 8.617, 5.107], [4.37, 9.854, 7.653], [8.87, 6.646, 15.971], [9.973, 3.424, 10.336], [0.747, 2.912, 11.23], [8.979, 3.137, 5.682], [2.393, 9.54, 11.203], [10.008, 3.449, 8.717], [6.102, 1.774, 11.872], [6.615, 6.411, 11.879], [4.612, 2.288, 23.075], [4.911, 1.0, 19.279], [9.855, 0.878, 22.589], [4.614, 0.916, 24.549], [2.865, 3.406, 22.772], [4.7, 7.537, 20.829], [1.113, 2.292, 23.07], [8.053, 2.288, 20.986], [6.585, 3.862, 20.46], [5.816, 3.681, 16.384], [6.361, 0.878, 22.589], [4.61, 6.176, 24.52], [1.374, 1.343, 17.649], [2.6, 8.722, 19.28], [7.48, 4.431, 18.408], [2.867, 8.663, 22.761], [6.369, 8.772, 20.386], [10.134, 3.415, 19.369], [8.113, 3.737, 24.593], [2.568, 2.816, 15.893], [4.609, 3.734, 24.595], [1.116, 7.546, 23.041], [6.361, 4.884, 24.159], [9.861, 3.403, 22.778], [7.711, 8.093, 18.722], [4.618, 8.972, 24.579], [9.865, -0.378, 24.167], [8.17, -0.457, 17.899], [6.36, 3.404, 22.783], [1.115, 3.737, 24.588], [8.115, 7.543, 23.045], [8.03, 6.386, 17.754], [1.112, 6.176, 24.513], [6.358, 6.131, 22.567], [4.701, 2.528, 20.913], [2.881, 6.721, 20.138], [6.37, 8.661, 22.764], [2.865, 6.136, 22.563], [8.5, -0.372, 20.099], [2.896, 1.104, 19.767], [8.11, 0.918, 24.55], [1.117, 8.974, 24.579], [1.114, 0.917, 24.54], [9.71, 1.366, 20.348], [4.617, 7.544, 23.042], [8.11, 6.177, 24.521], [10.066, 5.084, 20.538], [4.724, -0.413, 20.75], [11.023, 1.25, 14.932], [8.143, 4.91, 20.901], [9.857, 6.133, 22.564], [8.119, 8.973, 24.584], [6.267, -0.398, 18.794], [9.135, 1.353, 18.323], [11.085, -0.345, 20.495], [2.864, 4.884, 24.152], [2.943, 6.09, 18.305], [8.11, 2.29, 23.076], [6.105, 6.4, 17.288], [9.784, 8.469, 20.09], [9.862, 4.884, 24.154], [7.12, 8.852, 16.364], [1.771, 4.929, 20.458], [6.368, -0.378, 24.168], [2.868, 0.88, 22.587], [2.769, 3.181, 20.362], [9.865, 8.661, 22.762], [2.868, -0.378, 24.165], [6.314, 2.462, 18.874], [2.599, -0.49, 20.832], [2.205, 2.459, 13.973], [4.91, 4.921, 19.805], [10.353, 2.737, 17.55], [1.202, 7.496, 17.05], [3.122, 5.706, 15.827], [8.066, 7.797, 21.055], [0.344, 10.287, 12.772], [11.09, 6.229, 14.751], [1.534, 6.022, 16.291], [8.608, 0.836, 13.67], [1.554, 9.604, 17.715], [0.588, 2.828, 12.838], [9.917, 0.016, 14.417], [8.632, 3.336, 16.405], [3.087, 0.707, 13.985], [1.081, 2.296, 21.042], [5.426, 7.006, 14.835], [10.087, 9.169, 18.181], [9.166, -0.086, 16.002], [7.113, 2.928, 17.185], [4.577, 5.115, 17.864], [4.033, 0.987, 17.433], [2.257, 9.571, 15.889], [7.009, 1.244, 16.793], [7.079, 0.127, 12.389], [3.214, 3.274, 18.352], [5.522, 8.194, 16.008], [4.867, 9.664, 15.124], [1.042, 7.473, 20.93], [4.291, 8.156, 17.158]]}, "run_times": ["melt and quench of 2 cells with the learned potential PET-MAD, 64 runs (172 atoms): 2,296 to 7,483 s each on 4 vCPUs (AMD EPYC, Intel Xeon).", "r²SCAN relaxation, 128 runs (172 atoms): 174 to 1,281 s each on 16 vCPUs (AMD EPYC, Intel Xeon).", "HSE06 single point, 4 runs (172 atoms): 741 to 2,002 s each on 16 vCPUs (AMD EPYC, Intel Xeon)."]}